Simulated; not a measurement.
{"formula": "CsCl", "space_group": "Pm-3m", "property": "the elastic constants, and the bulk, shear and Young's moduli", "method": {"name": "small strains, starting from the crystal as relaxed in BLYP", "program": "our DFT code", "run_in": "BLYP", "as_run": ["Our DFT code strained the relaxed crystal, in BLYP."], "in_general": "The cell is strained slightly along each independent direction, its atoms are relaxed, and the elastic constants are read from the stresses, in the ground state's own method and magnetic order. The moduli are Hill's means for a dense polycrystal at 0 K. They say how a perfect crystal gives at first, and nothing of when it yields or breaks. Our DFT code, VASP or ABINIT gives the forces and stresses, and our own scripts fit the constants to them. Outside our DFT code they also relax the atoms, and they correct VASP's stress for its cutoff."}, "notes": ["Our DFT code strained the relaxed crystal, in BLYP."], "caution": "Some of these results are doubtful; see the notes after them.", "values": {"bulk_modulus_in_GPa": 12, "shear_modulus_in_GPa": 5, "Young's_modulus_in_GPa": 14}, "structure": {"cell": {"a": 4.316}, "sites": [["Cs", "1a", 0, 0, 0], ["Cl", "1b", 0.5, 0.5, 0.5]], "relaxed_in": "BLYP", "starting_structure": "a measured one from the Crystallography Open Database"}, "notes_on_the_results": {"notes": ["Elastic constants in GPa (atoms relaxed under strains of about 1%): C₁₁ = 29.0, C₁₂ = 3.8, C₄₄ = 2.7.", "A polycrystal, by Hill's mean: bulk modulus 12.2 GPa, shear modulus 5.3 GPa, Young's modulus 13.8 GPa, Poisson's ratio 0.31. The crystal is so anisotropic that the mean is only a rough guide, since Reuss's and Voigt's bounds put the shear modulus between 3.9 and 6.6 GPa."]}, "run_times": {"this_calculation": ["Our DFT code, BLYP relaxation in a fixed cell for the elastic constants, 2 runs (2 atoms, 256 k-points, 1 step): 1 to 3 s each on 4 vCPUs (Intel Xeon)."]}}